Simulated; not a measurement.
{"formula": "Y8CP3S3", "space_group": "R-3m", "property": "orbital make-up of the electronic states", "method": {"name": "r²SCAN, with Löwdin's projections of the states", "program": "our DFT code", "known_error": "In our tests on 61 crystals, our DFT code and VASP agreed within 0.05 eV on a centre and 1 point on a share nine times in ten, but another choice of orbitals often changes a share by 10 to 60% of itself, and typically moves a centre by 0.1 eV, or by 0.3 for an early metal's d and 0.7 for a metal's p."}, "notes": ["Our DFT code projects the states on free atoms' orbitals, made orthogonal by Löwdin's method, and our own script averages over energy, so counts and shares are approximate.", "A shell's centre is the mean energy of the middle 80% of its filled states, over all its element's atoms, and its marks are the means around their 10% and 90% points. Its count includes its share of the bonds, so a formally empty shell has one too.", "Energies are from the Fermi level, and states are counted down to −17 eV. A shell may have gaps between its marks, so its centre is a mean and needn't be a level. Weight in a distant band can pull a mark far out, and the centre too.", "Densities of states are of both spins, and are converged to about 5%, except beside narrow peaks and in dips. Those at the Fermi level are averaged over about 0.1 eV, so beside a steep edge they take in its tail.", "The rest of the states lies in shells that aren't named, such as most elements' outer s, or in no orbital, as between the atoms. Most metals' empty p shells aren't projected on, so their neighbours' counts and shares take in part of that weight.", "The d shell of Y is wide enough to take in part of the neighbours' states, so its weight in the filled states and at the Fermi level can be too high."], "values": {"filled_shells": {"Y 4d": {"electrons_per_atom": 2.0, "centre_eV": null, "lower_mark_eV": null, "upper_mark_eV": -0.3}, "C 2p": {"electrons_per_atom": 3.4, "centre_eV": -2.19, "lower_mark_eV": -2.8, "upper_mark_eV": -2.0}, "P 3p": {"electrons_per_atom": 3.9, "centre_eV": -3.18, "lower_mark_eV": -4.3, "upper_mark_eV": -2.3}, "S 3p": {"electrons_per_atom": 4.7, "centre_eV": -5.07, "lower_mark_eV": -5.8, "upper_mark_eV": -3.7}}, "states_at_the_fermi_level_per_eV_per_atom": 0.36, "mean_states_per_eV_per_atom_in_ranges_from_the_fermi_level": {"−1.5 to 0 eV": 0.22, "−0.3 to 0 eV": 0.4, "0 to 0.3 eV": 0.43, "0 to 1.5 eV": 0.41}, "shares_at_the_fermi_level_percent": {"Y 4d": 85, "P 3p": 5, "S 3p": 4, "C 2p": 1, "the rest": 7}, "states_at_the_fermi_level_per_eV_per_atom_of_its_element": {"Y 4d": 0.57, "C 2p": 0.034, "P 3p": 0.083, "S 3p": 0.064}}, "structure": {"cell": {"a": 7.849, "c": 19.219}, "sites": [["Y", "6c", 0, 0, 0.2473], ["Y", "18h", 0.1528, 0.8472, 0.0779], ["C", "3a", 0, 0, 0], ["P", "9d", 0.5, 0, 0.5], ["S", "9e", 0.5, 0, 0]], "relaxed_in": "r²SCAN", "starting_structure": "a calculated one from the Alexandria database"}, "ground_state": {"method": "r²SCAN", "program": "our DFT code", "energy_above_hull_meV_per_atom": 40, "magnetic_order": "none"}, "notes_on_the_results": {"notes": ["Part of Y 4d lies far down, among the s bands, which pull its lower mark down to −9.4 eV, and can pull its centre too, which comes out at −3.31 eV, so neither is given as a value.", "Within 1.5 eV of the Fermi level the density of states, per eV and atom and averaged over about 0.1 eV, is highest (0.63) at +1.25 eV. Unaveraged, it is under 0.002, as in a gap or a very light band, from about −1.92 to −1.27 eV."]}, "run_times": {"this_property": ["Our DFT code, r²SCAN single point with density of states (15 atoms, 6×6×6 k-mesh, 10×10×10 k-mesh for the density of states): 24 s on 16 vCPUs (AMD EPYC)."]}}